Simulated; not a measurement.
{"material": "amorphous Hf₅₂La₄₈ oxide", "family": "amorphous high-κ oxides", "design": {"base": "Hf", "second": "La", "second_percent": 48, "third": null, "third_percent": 0, "fourth": null, "fourth_percent": 0, "nitrogen": 0}, "nominal_atomic_percent": {"Hf": 18.84, "La": 17.39, "O": 63.77}, "method": "One cell of this glass, which learned potentials quenched from the melt and DFT then relaxed. One cell's values scatter about the glass's. Springs kept the hot anions from pairing. So fast a quench leaves more disorder than a real glass has, and the composition may really crystallise or unmix. VASP then calculated the cells in r²SCAN+rVV10 at one k-point, without spin. A cell counts as relaxed if no force is over 0.15 eV/Å. A learned potential proposes how the ions follow a strain or a field, and directions in which it slides are pinned. That can leave one cell's modulus a fifth too high. The moduli are Voigt's averages, an upper bound. Neighbours are counted within 1.32 times the cation's usual distance to its three nearest anions, and their means are over the cations. The mean bond length averages each kind of bond's median. The formation energy is from the elements' crystals and molecules, whose runs had their own cutoff and k-meshes, with no correction. The electrons' responses are plain r²SCAN's. The spectrum is of independent electrons on a finer mesh, with the empty bands raised by HSE06's shift. Tauc's line is fitted where α is 30,000 to 200,000 per cm, and no gap is given where it ends well below the cells' lowest transitions. The index is at 633 nm, from ε∞ in a finite field, with that spectrum's dispersion.", "check_against_measurements": {"summary": "Against measurements on dense films and bulk glasses of oxides and oxynitrides, this method's mean error, and its root-mean-square error in a change, were: density 1% low and 5% (45 cases); Young's modulus 18% low and 21% (29 cases); index 1% high and 3% (34 cases); dielectric constant κ 3% low and 37% (76 cases); Tauc gap 13% low and 23% (31 cases, and 1 with no value). Over amorphous materials of all sorts, they were 1% high and 2% for 50 bond lengths, and 1% high and 13% for 53 coordination numbers. No formation energy or thermal conductivity was compared.", "properties": {"density": {"bar": "met", "least_change_taken_as_resolved": "12%"}, "Young's modulus": {"bar": "missed, with an error in a change of 21% (23% among films), against a bar of 11% and 64% for predicting no change", "least_change_taken_as_resolved": "26%"}, "refractive index": {"bar": "missed, with an error in a change of 4.1% among films, against a bar of 3.5% and 19% for predicting no change", "least_change_taken_as_resolved": "7%"}, "dielectric constant κ": {"bar": "missed, with an error in a change of 37% (45% among films), against a bar of 15% and 90% for predicting no change", "least_change_taken_as_resolved": "57%"}, "Tauc gap": {"bar": "missed, with an error in a change of 23%, against a bar of 9% and 39% for predicting no change", "least_change_taken_as_resolved": "26%"}, "mean bond length": {"bar": "missed, with an error in a change of 2.7% among films, against a bar of 2% and 22% for predicting no change", "least_change_taken_as_resolved": "4%"}, "mean coordination number": {"bar": "missed, with an error in a change of 13% (15% among films), against a bar of 10% and 69% for predicting no change", "least_change_taken_as_resolved": "17%"}}}, "known_limit": "In the comparison with measurements, five of nine films with much La or Zr had a calculated κ of 1.6 to 1.8 times the measured one, though two of LaLuO₃ had a third too little. So a rise in κ that comes from adding either may not be real.", "atoms_in_the_cell": {"Hf": 19, "La": 16, "O": 62}, "density_g_per_cm3": 7.703, "youngs_modulus_gpa": 114.917, "mean_coordination": 6.4, "mean_bond_length_angstrom": 2.292, "formation_energy_ev_per_atom": -3.764, "static_dielectric_constant": 19.76, "refractive_index": 2.048, "tauc_gap_ev": 5.421, "bulk_modulus_gpa": 108.281, "shear_modulus_gpa": 43.426, "electronic_dielectric_constant": 4.073, "hse06_gap_between_levels_at_gamma_ev": 5.089, "failures": [], "structure_from_the_learned_potential": {"cubic_cell_side_angstrom": 11.28, "positions_angstrom": {"Hf": [[8.814, 5.007, 1.702], [5.372, 8.272, 5.172], [7.503, 10.349, 2.585], [0.443, 8.295, 5.765], [2.63, 1.288, 10.742], [9.407, 7.85, 0.095], [0.142, 5.768, 3.558], [9.616, 10.855, 5.068], [2.804, 3.109, 2.206], [3.387, 10.701, 6.635], [0.205, 9.29, 2.522], [5.388, 0.959, 8.898], [3.645, 10.551, 2.599], [10.982, 5.185, 7.353], [3.814, 9.564, 10.361], [11.183, 2.889, 10.491], [3.074, 6.986, 3.322], [1.331, 0.714, 4.415], [10.963, 1.322, 7.752]], "La": [[6.29, 5.339, 6.72], [8.633, 7.551, 4.318], [2.625, 3.004, 7.351], [8.923, 11.247, 10.22], [6.017, 7.601, 1.007], [6.77, 8.709, 8.31], [2.895, 6.725, 7.794], [4.777, 4.456, 9.991], [5.836, 1.782, 1.022], [1.586, 6.257, 0.172], [5.687, 1.28, 4.899], [9.226, 3.236, 5.367], [0.462, 9.049, 9.31], [8.382, 4.274, 9.528], [5.7, 4.631, 3.174], [9.657, 1.857, 2.079]], "O": [[10.084, 4.139, 3.169], [1.183, 1.909, 9.187], [1.915, 5.118, 2.642], [4.478, 3.728, 1.035], [0.363, 10.135, 4.737], [1.647, 2.988, 0.396], [4.525, 1.293, 7.017], [3.3, 1.184, 1.463], [9.411, 0.969, 6.501], [2.063, 10.716, 10.431], [4.344, 4.563, 7.573], [4.429, 2.734, 3.487], [5.473, 8.363, 10.152], [6.468, 2.441, 9.878], [1.681, 6.828, 4.846], [7.862, 0.326, 4.235], [3.332, 0.15, 4.577], [8.159, 6.172, 0.122], [0.232, 7.243, 7.51], [10.417, 5.616, 5.319], [1.573, 10.799, 2.621], [4.283, 6.368, 1.839], [7.506, 6.079, 2.831], [10.596, 1.159, 4.132], [3.8, 8.826, 3.792], [7.14, 7.548, 6.008], [4.172, 10.394, 8.473], [6.977, 11.024, 8.787], [10.676, 9.368, 0.722], [10.63, 10.858, 8.641], [7.901, 0.513, 1.17], [1.576, 0.783, 6.508], [9.723, 9.031, 5.988], [7.494, 3.391, 1.976], [4.188, 9.373, 1.079], [4.873, 7.62, 7.081], [10.896, 4.571, 9.296], [2.523, 8.08, 9.944], [4.64, 0.319, 10.692], [5.203, 10.131, 5.916], [11.049, 7.157, 10.473], [2.786, 5.394, 9.797], [5.578, 0.01, 2.726], [10.936, 7.789, 3.876], [9.431, 9.858, 3.189], [1.624, 2.496, 3.666], [11.136, 3.134, 6.76], [10.346, 6.406, 1.863], [6.591, 5.596, 8.966], [9.716, 3.727, 0.369], [6.815, 3.49, 5.15], [6.653, 8.759, 3.58], [1.647, 7.902, 2.106], [4.678, 6.374, 4.581], [1.641, 4.986, 7.04], [9.716, 2.105, 9.172], [8.818, 4.665, 7.277], [2.061, 9.156, 6.773], [3.748, 2.339, 9.422], [7.882, 8.947, 1.12], [8.842, 8.805, 9.733], [10.673, 1.192, 0.237]]}}, "structure_relaxed_by_dft": {"cubic_cell_side_angstrom": 11.251, "positions_angstrom": {"Hf": [[8.77, 4.976, 1.711], [5.354, 8.265, 5.135], [7.483, 10.339, 2.573], [0.429, 8.284, 5.764], [2.614, 1.275, 10.715], [9.381, 7.786, 0.108], [0.139, 5.777, 3.54], [9.573, 10.829, 5.075], [2.777, 3.1, 2.198], [3.384, 10.684, 6.62], [0.188, 9.273, 2.499], [5.384, 0.943, 8.876], [3.626, 10.546, 2.589], [10.942, 5.189, 7.33], [3.822, 9.524, 10.336], [11.165, 2.89, 10.463], [3.061, 6.975, 3.314], [1.315, 0.706, 4.409], [10.948, 1.31, 7.734]], "La": [[6.295, 5.339, 6.694], [8.609, 7.544, 4.262], [2.618, 3.018, 7.366], [8.922, 11.182, 10.209], [6.006, 7.594, 1.022], [6.788, 8.678, 8.271], [2.896, 6.711, 7.748], [4.784, 4.45, 9.963], [5.828, 1.774, 0.999], [1.634, 6.197, 0.178], [5.664, 1.289, 4.883], [9.207, 3.218, 5.351], [0.462, 8.998, 9.326], [8.366, 4.235, 9.505], [5.654, 4.61, 3.16], [9.665, 1.856, 2.079]], "O": [[10.063, 4.139, 3.161], [1.195, 1.903, 9.163], [1.912, 5.098, 2.642], [4.483, 3.72, 1.046], [0.35, 10.123, 4.747], [1.653, 3.018, 0.388], [4.517, 1.302, 6.997], [3.282, 1.175, 1.461], [9.375, 0.973, 6.503], [2.064, 10.674, 10.394], [4.348, 4.566, 7.551], [4.368, 2.732, 3.508], [5.486, 8.35, 10.127], [6.474, 2.437, 9.849], [1.667, 6.824, 4.829], [7.821, 0.316, 4.239], [3.319, 0.153, 4.559], [8.113, 6.124, 0.118], [0.224, 7.225, 7.506], [10.377, 5.642, 5.301], [1.551, 10.774, 2.615], [4.242, 6.352, 1.798], [7.45, 6.059, 2.821], [10.548, 1.168, 4.149], [3.776, 8.817, 3.785], [7.129, 7.53, 5.965], [4.177, 10.377, 8.448], [6.979, 10.991, 8.77], [10.637, 9.347, 0.691], [10.624, 10.818, 8.616], [7.898, 0.514, 1.155], [1.575, 0.79, 6.501], [9.681, 9.009, 5.987], [7.473, 3.367, 1.993], [4.155, 9.341, 1.083], [4.872, 7.625, 7.046], [10.86, 4.567, 9.272], [2.546, 8.027, 9.914], [4.637, 0.301, 10.67], [5.207, 10.12, 5.889], [11.043, 7.099, 10.495], [2.77, 5.333, 9.736], [5.563, 0.014, 2.696], [10.91, 7.802, 3.871], [9.415, 9.857, 3.177], [1.555, 2.472, 3.601], [11.106, 3.129, 6.751], [10.241, 6.44, 1.9], [6.588, 5.592, 8.944], [9.706, 3.721, 0.378], [6.792, 3.475, 5.145], [6.614, 8.737, 3.528], [1.612, 7.859, 2.103], [4.654, 6.363, 4.562], [1.627, 4.981, 6.98], [9.703, 2.085, 9.168], [8.799, 4.652, 7.252], [2.06, 9.135, 6.753], [3.762, 2.319, 9.417], [7.889, 8.919, 1.129], [8.838, 8.742, 9.7], [10.706, 1.19, 0.253]]}}, "run_times": ["melt and quench on the learned potential PET-MAD-S 1.6 (with VASP's single points, to correct its pressure), 6 runs (97 to 102 atoms): 5,860 to 18,963 s each on 4 vCPUs (AMD EPYC).", "r²SCAN+rVV10 relaxation in VASP, 6 runs (97 to 102 atoms): 567 to 8,546 s each on 16 vCPUs (AMD EPYC, Intel Xeon).", "r²SCAN response to a field in VASP, 4 runs (97 to 102 atoms): 1,999 to 4,645 s each on 16 vCPUs (AMD EPYC, Intel Xeon).", "r²SCAN+rVV10 force constants in VASP, 4 runs (97 to 102 atoms): 1,140 to 1,541 s each on 16 vCPUs (AMD EPYC, Intel Xeon).", "r²SCAN+rVV10 elastic constants in VASP, 6 runs (97 to 102 atoms): 1,437 to 6,897 s each on 16 vCPUs (AMD EPYC).", "HSE06 levels in VASP, 4 runs (97 to 102 atoms): 555 to 710 s each on 16 vCPUs (AMD EPYC).", "r²SCAN optical spectrum in VASP, 4 runs (97 to 102 atoms): 879 to 1,340 s each on 16 vCPUs (AMD EPYC, Intel Xeon)."]}